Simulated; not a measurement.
{"formula": "CuAg2Al6", "space_group": "Immm", "property": "Bader charges", "method": {"name": "r²SCAN, with Bader's analysis of the density", "program": "our DFT code", "known_error": "In our tests on over 100 crystals, our DFT code's and VASP's mean charges of an element differed by 0.01 e in the median, and by about 0.3 e at most, in perchlorates, where our DFT code's match a calculation with all the electrons."}, "notes": ["A Bader charge is not an oxidation state: in a salt it's usually smaller, and in an alloy it also counts how the atoms share the space.", "Our own script averages the atoms' charges, and gives any maximum of the density on a bond between two like atoms of a non-metal or metalloid to those atoms.", "Electrons between the atoms, as in an electride, count as an atom's unless the density has a maximum there."], "values": {"mean_charges_e": {"Cu": -3.03, "Ag": -2.81, "Al": 1.44}, "mean_basin_volumes_Å3": {"Cu": 28.6, "Ag": 32.8, "Al": 10.6}}, "structure": {"cell": {"a": 4.164, "b": 6.028, "c": 12.565}, "sites": [["Cu", "2a", 0, 0, 0], ["Ag", "4i", 0, 0, 0.3351], ["Al", "4h", 0, 0.268, 0.5], ["Al", "8l", 0, 0.2389, 0.1609]], "relaxed_in": "r²SCAN", "starting_structure": "a calculated one from the Alexandria database"}, "ground_state": {"method": "r²SCAN", "program": "our DFT code", "energy_above_hull_meV_per_atom": 18, "magnetic_order": "none"}, "run_times": {"this_property": ["Our DFT code, r²SCAN single point with Bader charges (9 atoms, 512 k-points): 21 s on 4 vCPUs (AMD EPYC)."]}}